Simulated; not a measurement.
{"formula": "BaMnO3", "space_group": "R-3m", "property": "lattice thermal conductivity", "of": {"temperature_K": 300}, "method": {"name": "the phonons' Boltzmann equation with three-phonon, four-phonon and isotope scattering but none by spins, and wave-like tunnelling between branches, on forces from r²SCAN+U", "program": "The DFT code, phono3py 4.13 and FourPhonon 1.3, with our own scripts for the force constants", "known_error": "In our test of r²SCAN near 300 K on 44 crystals that are bonded in three dimensions, it lay typically 13% above single crystals' measured values and 50% above polycrystals', and one in ten was off by a factor of 2. None of those was a metal or a magnet, or held hydrogen."}, "notes": ["The crystal is taken as perfectly ordered, and any mixing of its elements on one kind of site, as in a solid solution, would usually lower the conductivity, and greatly if their masses differ widely.", "The conductivity is a mean over directions, for the perfect lattice as it is at 0 K, whether or not that survives to this temperature.", "The force constants were fitted to the forces in 44 randomly displaced supercells, with Born charges found by perturbation theory with PBEsol+U, on the crystal as relaxed in that, with a U of 3.9 eV on Mn.", "The forces are those of the antiferromagnetic state that was calculated, at 0 K. Heat that the spins carry is left out, and so is their scattering of phonons. That scattering would lower the lattice's part, above all where the spins are disordered. In our test at 300 K, MnF₂, MnO and MnTe, and NiO and Fe₂O₃ with a U, came out at 0.7 to 1.4 times their measured conductivities, but Cr₂O₃ at 3.4 times.", "The strongest bonds set the cubic forces' share, which says little of a loosely held atom.", "The carriers' medians are weighted by the heat that each mode carries, and that of the free path needn't be the product of the other two. These medians follow whichever modes still carry the heat, so more scattering can raise them.", "Branches are counted from the lowest at each wavevector.", "The phonons' mesh has 441 wavevectors, and a listed mode's share of the heat is that of all its equivalent wavevectors together. The modes nearest Γ also stand for the longer waves that the mesh misses, so their shares, and those of the lowest frequencies, depend on the mesh.", "Tunnelling between branches is in the conductivity, and is left out of the shares of the heat and of the medians.", "The grains' walls are taken to scatter every phonon. The values by axis within one grain have the bulk crystal's tunnelling.", "An element's sites are numbered in the order in which the structure lists them.", "The heat capacity and the diffusivity too are the vibrations' alone.", "Wavevectors q are in the reciprocal axes of the conventional cell.", "The remaining notes are on the crystal's structure and ground state.", "In our tests on oxides, the gap in r²SCAN with a U missed measured ones by 0.5 eV on average, and was about as often too wide as too narrow.", "r²SCAN+U can choose the wrong magnetic order, or give one to a crystal that really has none."], "values": {"conductivity_W_per_m_K": 6.3, "conductivity_by_axis_W_per_m_K": {"a": 5.9, "b": 5.9, "c": 7.1}, "isotopically_pure_conductivity_W_per_m_K": 6.3, "conductivity_in_100_nm_grains_W_per_m_K": 4.4, "conductivity_by_axis_within_one_100_nm_grain_W_per_m_K": {"a": 3.9, "b": 3.9, "c": 5.2}, "frequency_below_which_heat_is_carried_in_100_nm_grains_cm-1": {"50%": 93, "90%": 376}, "percent_of_heat_by_the_lowest_three_branches_in_100_nm_grains": 46, "lattice_thermal_diffusivity_mm2_per_s": 2.5, "isochoric_heat_capacity_MJ_per_m3_K": 2.5, "heat_carriers": {"median_free_path_nm": 37, "median_speed_km_per_s": 2.8, "median_lifetime_ps": 12, "percent_of_heat_capacity_that_carries_half_the_heat": 0.89}, "frequency_below_which_heat_is_carried_cm-1": {"50%": 61, "90%": 310}, "percent_of_heat_by_frequency_cm-1": {"0 to 50": 25, "50 to 100": 41, "100 to 150": 9, "150 to 200": 6, "200 to 250": 3, "250 to 300": 4, "300 to 350": 3, "350 to 400": 3, "400 to 450": 3, "over 450": 3}, "percent_of_heat_by_branch": {"1": 15, "2": 22, "3": 24, "4": 1, "5": 4, "6": 2, "7 to 45": 30}, "modes_that_carry_the_most_heat": [{"branch": 3, "at": "q = (1/7, 0, 0)", "equivalent_wavevectors": 6, "frequency_cm-1": 56, "speed_km_per_s": 5.5, "lifetime_ps": 25, "percent_of_heat": 7.4}, {"branch": 3, "at": "q = (1/7, 0, 1/3)", "equivalent_wavevectors": 6, "frequency_cm-1": 61, "speed_km_per_s": 5.2, "lifetime_ps": 20, "percent_of_heat": 4.6}, {"branch": 3, "at": "q = (0, 1/7, 1/3)", "equivalent_wavevectors": 6, "frequency_cm-1": 60, "speed_km_per_s": 5.0, "lifetime_ps": 20, "percent_of_heat": 4.3}, {"branch": 2, "at": "q = (1/7, 0, 0)", "equivalent_wavevectors": 6, "frequency_cm-1": 33, "speed_km_per_s": 3.2, "lifetime_ps": 37, "percent_of_heat": 3.9}, {"branch": 3, "at": "q = (0, 0, 1/3)", "equivalent_wavevectors": 2, "frequency_cm-1": 34, "speed_km_per_s": 6.0, "lifetime_ps": 64, "percent_of_heat": 3.8}, {"branch": 2, "at": "q = (0, 1/7, 1/3)", "equivalent_wavevectors": 6, "frequency_cm-1": 38, "speed_km_per_s": 3.5, "lifetime_ps": 32, "percent_of_heat": 3.2}, {"branch": 2, "at": "q = (1/7, 0, 1/3)", "equivalent_wavevectors": 6, "frequency_cm-1": 38, "speed_km_per_s": 3.6, "lifetime_ps": 29, "percent_of_heat": 3.0}, {"branch": 1, "at": "q = (0, 1/7, 1/3)", "equivalent_wavevectors": 6, "frequency_cm-1": 36, "speed_km_per_s": 3.1, "lifetime_ps": 30, "percent_of_heat": 2.5}], "heat_capacity_weighted_anharmonic_linewidth_percent_of_frequency": 1.4, "cubic_forces_at_classical_thermal_displacements_percent_of_harmonic": 15, "four_phonon_percent_of_heat_carrying_phonons_scattering": 6, "tunnelling_percent_of_conductivity": 5}, "structure": {"cell": {"a": 5.673, "c": 20.963}, "sites": [["Ba", "3a", 0, 0, 0], ["Ba", "6c", 0, 0, 0.2193], ["Mn", "3b", 0, 0, 0.5], ["Mn", "6c", 0, 0, 0.3813], ["O", "9e", 0.5, 0, 0], ["O", "18h", 0.1469, 0.8531, 0.5585]], "relaxed_in": "r²SCAN+U (U = 1.7 eV on Mn)", "starting_structure": "a calculated one from the Materials Project"}, "ground_state": {"method": "r²SCAN+U", "program": "dft", "energy_above_hull_meV_per_atom": 0, "magnetic_order": "antiferromagnetic"}, "notes_on_the_results": {"notes": ["The conductivity would be 6% higher without four-phonon scattering, and 1% lower in the relaxation-time approximation.", "Our own correction for the longest sound waves, which phono3py's mesh samples poorly, gives 14% of the conductivity.", "Tunnelling isn't calculated again for the mean values without four-phonon scattering, with one isotope of each element and in grains, but is held at 0.32 W/(m K).", "By the fitted force constants, the lowest optical mode at Γ is 89 cm⁻¹, moving the atoms mostly along c, with 84% of its kinetic energy on Ba (79% on Ba1); and the lowest mode of the waves that double the cell, at q = (0, 0, 3/2), is 48 cm⁻¹, moving the atoms mostly perpendicular to c, with 51% of its kinetic energy on Ba (36% on Ba1 and 15% on Ba2), 28% on O (20% on O1) and 21% on Mn (21% on Mn2).", "A separate calculation of its harmonic spectrum, by frozen waves, found no imaginary mode at its own wavevectors."]}, "run_times": {"this_property": ["Drawing of randomly displaced supercells: 2 s on 4 vCPUs (AMD EPYC).", "r²SCAN+U single point, 4 runs (150 atoms, 3 k-points, spin-polarised): 4 to 5 s each on one H100 GPU, summing to 18 s.", "r²SCAN+U single point, 37 runs (spin-polarised): from 48 s (90 atoms, 3 k-points) to 7.3 min (120 atoms, 3 k-points) on 4 vCPUs, summing to 1.8 h.", "r²SCAN+U single point, 7 runs (spin-polarised): from 41 s (150 atoms, 2 k-points) to 2.9 min (150 atoms, 6 k-points) on 16 vCPUs, summing to 9.3 min.", "PBEsol+U single point, 2 runs (30 atoms, spin-polarised): 14 s (32 k-points) and 38 s (98 k-points) on 4 vCPUs.", "PBEsol+U relaxation (30 atoms, 32 k-points, spin-polarised, 7 steps): 36 s on 4 vCPUs (Intel Xeon 6975P-C).", "PBEsol+U single point with band energies, 2 runs (30 atoms, 98 k-points, spin-polarised): 37 s (bands at 40 k-points) and 38 s (bands at 14 k-points) on 4 vCPUs (Intel Xeon 6975P-C).", "PBEsol+U DFPT permittivity and Born charges with their ground state (30 atoms, 49 k-points, 160-point k-mesh for the field's response in a reduced basis, spin-polarised): 6.5 min on one H100 GPU.", "phono3py and FourPhonon, phonon Boltzmann transport with three-phonon scattering and randomly sampled four-phonon processes, after a fit of force constants to given forces (15 atoms, 441 three-phonon q-points): 3.6 min on 16 vCPUs (Intel Xeon).", "Together these used 11 vCPU-hours and 6.8 min of an H100."]}}